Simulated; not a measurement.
{"formula": "ErZn12", "space_group": "I4/mmm", "property": "plasma frequency and Fermi velocity", "method": {"name": "r²SCAN", "program": "Our DFT code and BoltzTraP2 26.3.1", "known_error": "In our tests on 28 metals, its plasma frequencies missed the measured ones by 13% in the median and were mostly too high, most of all in the magnets Fe and FeSn, at 1.7 and 2.6 times the measured."}, "notes": ["BoltzTraP2 interpolated the bands from 714 irreducible k-points. The sums over the Fermi surface are at 300 K, without spin–orbit coupling. The plasma frequency is Drude's, unscreened. All electrons are taken to have one mean free path λ, which isn't calculated. Correlations that make electrons heavier are left out.", "The remaining notes are on the crystal's structure and ground state.", "Er is calculated as trivalent, with its 4f electrons held in the core, so their moment and levels are left out. Its PAW file is pslibrary's, regenerated with an added f projector that was set by agreement with VASP."], "values": {"plasma_frequency_eV": 5.94, "rms_fermi_velocity_1e5_m_per_s": 10.9, "resistivity_times_mean_free_path_1e-16_ohm_m2": 15.8, "lowest_plasma_frequency_eV": 5.21, "highest_plasma_frequency_eV": 7.19, "resistivity_times_mean_free_path_along_best_axis_1e-16_ohm_m2": 11.1, "resistivity_times_mean_free_path_along_worst_axis_1e-16_ohm_m2": 20.0}, "structure": {"cell": {"a": 8.725, "c": 5.112}, "sites": [["Er", "2a", 0, 0, 0], ["Zn", "8f", 0.25, 0.25, 0.25], ["Zn", "8i", 0.354, 0, 0], ["Zn", "8j", 0.2831, 0.5, 0]], "relaxed_in": "r²SCAN", "starting_structure": "a measured one from the Crystallography Open Database"}, "ground_state": {"method": "r²SCAN", "program": "our DFT code", "energy_above_hull_meV_per_atom": 0, "magnetic_order_without_4f_moments": "none"}, "notes_on_the_results": {"notes": ["The plasma frequency is 5.21 eV in the ab plane and 7.19 along c, with a root mean square of 5.94. On their own k-mesh, these sums have 0.17 states per eV and atom at the Fermi level.", "The resistivity times λ is 20.0 × 10⁻¹⁶ Ω m² in the ab plane and 11.1 along c, with a harmonic mean of 15.8."]}, "run_times": {"this_property": ["Our DFT code, r²SCAN single point with band energies (13 atoms, 256 k-points, bands at 51 k-points): 22 s on 4 vCPUs (AMD EPYC).", "Our DFT code, r²SCAN single point with band energies, 6 runs (13 atoms, 256 k-points): from 11 s (bands at 120 k-points) to 27 s (bands at 320 k-points) on 16 vCPUs (AMD EPYC), summing to 2.1 min.", "BoltzTraP2, band interpolation and Boltzmann transport, 4 runs (13 atoms, 5 bands): from 8 s (120 irreducible k-points) to 9 s (714 irreducible k-points) on 4 vCPUs (AMD EPYC), summing to 35 s.", "Together these used 37 vCPU-minutes."]}}